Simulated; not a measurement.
{"formula": "CaFe3O(PO4)3", "space_group": "P2_1/m", "property": "refractive index and optical absorption", "method": {"name": "r²SCAN+U by independent particles, moved to HSE06's gap, without excitons, local fields, phonons or spin–orbit coupling", "program": "dft", "known_error": "We have no test on magnets, and in our tests on 54 other crystals with direct gaps over 1.2 eV, it missed the refractive index measured below the gap by 3% on average."}, "notes": ["In a magnet one shift for all transitions is crude, and those within an ion's own shell, which colour many such crystals, are missing.", "The onsets share the error of HSE06's gap. In our tests on 44 magnetic insulators of 3d metals, HSE06 missed the measured gap, mostly an edge of absorption, by 0.7 eV on average, and was usually too wide.", "Coordinates of k are in the reciprocal axes of the conventional cell.", "The remaining notes are on the crystal's structure and ground state.", "In our tests on oxides, the gap in r²SCAN with a U missed measured ones by 0.5 eV on average, and was about as often too wide as too narrow.", "r²SCAN+U can choose the wrong magnetic order, or give one to a crystal that really has none."], "caution": "The crystal's structure or ground state is in some doubt; see the notes after the results.", "values": {"refractive_index_at_long_wavelengths": 1.82, "electronic_permittivity": 3.31, "refractive_index_at_589_nm": 1.87, "refractive_index_at_589_nm_by_polarisation": {"at 22° from c": 1.84, "along b": 1.89, "at 32° from a": 1.89}, "birefringence_at_long_wavelengths": 0.037, "birefringence_at_589_nm": 0.047, "abbe_number": 19, "onset_of_direct_absorption_at_1_per_μm_eV": 3.59, "onset_above_band_gap_eV": 0.25, "onset_of_direct_absorption_at_10_per_μm_eV": 3.95, "direct_absorption_at_589_nm_per_μm": 0, "efficiency_of_an_ideal_solar_cell_0.5_μm_thick_by_direct_absorption_percent": 0.9}, "structure": {"cell": {"a": 7.563, "b": 6.343, "c": 10.166, "beta": 99.98}, "sites": [["Ca", "2e", 0.3407, 0.25, 0.8043], ["Fe", "2a", 0, 0, 0], ["Fe", "2e", 0.3504, 0.25, 0.2016], ["Fe", "2e", 0.7862, 0.25, 0.436], ["P", "2e", 0.217, 0.25, 0.4895], ["P", "2e", 0.6824, 0.25, 0.1124], ["P", "2e", 0.7359, 0.25, 0.7613], ["O", "2e", 0.0257, 0.25, 0.4085], ["O", "2e", 0.1236, 0.25, 0.093], ["O", "2e", 0.3502, 0.25, 0.3938], ["O", "2e", 0.4928, 0.25, 0.0306], ["O", "2e", 0.6387, 0.25, 0.2562], ["O", "2e", 0.7874, 0.25, 0.6238], ["O", "2e", 0.9132, 0.25, 0.8669], ["O", "4f", 0.211, 0.549, 0.9055], ["O", "4f", 0.2479, 0.0606, 0.5865], ["O", "4f", 0.3797, 0.5616, 0.213]], "relaxed_in": "r²SCAN+U (U = 2.5 eV on Fe)", "starting_structure": "a measured one from the Crystallography Open Database"}, "ground_state": {"method": "r²SCAN+U", "program": "dft", "energy_above_hull_meV_per_atom": 0, "magnetic_order": "ferrimagnetic", "kind_of_order_is_decided_in_this_method": false}, "notes_on_the_results": {"notes": ["Every transition is moved up by 1.01 eV, which makes the least direct gap 3.41 eV, as in HSE06. The band gap in HSE06 is 3.34 eV, and without a phonon or the flip of a spin nothing is absorbed between the two.", "The transition across r²SCAN+U's least direct gap, at the zone-boundary point k = (0, 0, 0.5), is forbidden or nearly so: its Kane energy 2|p|²/m is under 0.01 eV. The first transition at that point whose mean Kane energy is 1 eV or more lies 2.42 eV higher.", "Some polarisation reaches 1 per μm at 3.55 eV, and at 3.76 eV all of them do, a spread of 0.21 eV. The first polarisation lies at 40° from a and the last at 19° from c, 79° apart.", "Up to 10 eV, the mean ε₂, smoothed, has a peak of 2.5 at 5.0 eV.", "The remaining notes are on the crystal's structure and ground state.", "The magnetic order is undecided, since the lowest states are too close to rank with confidence."]}, "run_times": {"this_property": ["HSE06 single point with band energies (40 atoms, 18 k-points, bands at 4 k-points, spin-polarised): 1.9 min on 16 vCPUs (AMD EPYC).", "r²SCAN+U single point with independent-particle optics, 2 runs (40 atoms, 96 k-points, spin-polarised): 2.0 min (1 k-point for the optics, 95 empty bands) and 67 min (149 empty bands) on 16 vCPUs (AMD EPYC).", "Together these used 19 vCPU-hours."]}}